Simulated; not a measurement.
{"formula": "HgSiPH", "space_group": "P3m1", "property": "band gap", "method": {"name": "HSE06, without phonons or spin–orbit coupling, but for the values that name the coupling", "program": "dft", "known_error": "In our tests on 150 semiconductors to which it gave 1 to 4 eV, HSE06 missed the measured gap by 0.3 eV on average, and was up to about 1 eV too narrow in ionic ones."}, "notes": ["The change that spin–orbit coupling makes to the gap is from HSE06 made self-consistent with it.", "In our tests on 16 gaps under 4 eV, HSE06 with the coupling was 0.2 eV narrower than measured on average, and it can be 1 eV narrower in an ionic crystal."], "caution": "The crystal's structure or ground state is in some doubt; see the notes after the results.", "structure": {"cell": {"a": 3.49, "c": 7.856}, "sites": [["Hg", "1a", 0, 0, 0], ["Si", "1b", "1/3", "2/3", 0.4833], ["P", "1c", "2/3", "1/3", 0.609], ["H", "1b", "1/3", "2/3", 0.2934]], "relaxed_in": "r²SCAN+rVV10", "starting_structure": "a calculated one from the Alexandria database"}, "values": {"band_gap_eV": 1.34, "gap_type": "indirect", "valence_top_at": "K", "conduction_bottom_at": "M", "least_direct_gap_eV": 2.0, "least_direct_gap_at": "L", "band_gap_with_spin_orbit_eV": 1.27, "least_direct_gap_with_spin_orbit_eV": 1.93}, "ground_state": {"method": "r²SCAN+rVV10", "program": "dft", "energy_above_hull_meV_per_atom": 61, "band_gap_eV": 1.26, "band_gap_with_spin_orbit_eV": 1.19, "magnetic_order": "none"}, "notes_on_the_results": {"notes": ["The remaining notes are on the crystal's structure and ground state.", "The crystal's relaxation moved far from the starting structure.", "The crystal's relaxation began in space group Cm with 4 atoms in the primitive cell, and ended within 0.03 Å of the higher symmetry of space group P3m1."]}, "run_times": {"this_property": ["HSE06 single point with band energies, 2 runs (4 atoms): 9 s (50 k-points, bands at 3 k-points) and 17 s (192 k-points, bands at 5 k-points) on 16 vCPUs (Intel Xeon).", "HSE06+SOC single point with band energies (4 atoms, 50 k-points, bands at 3 k-points): 73 s on 16 vCPUs (Intel Xeon).", "Together these used 26 vCPU-minutes."]}}